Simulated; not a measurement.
{"formula": "C6H4Ag2N8", "space_group": "Pna2_1", "property": "point defect", "of": {"defect": "N vacancy", "site": ["N", "4a", 0.1491, 0.2803, 0.4725]}, "method": {"name": "r²SCAN+rVV10 supercell at one k-point, searched from several starting structures in PBEsol, corrected for its size, and set against HSE06's band edges", "program": "VASP 6.6.1, with our DFT code for the band edges and the permittivity, and pydefect 0.10.1 for the correction", "known_error": "Seven anion vacancies' levels were 0.6 eV from measured ones on average; formation energies were 0.5 eV off for Schottky and Frenkel pairs, nearly all in halides, and a like calculation of neutral oxygen vacancies was 0.8 eV off."}, "notes": ["The remaining notes are on the crystal's structure and ground state.", "r²SCAN makes azides too stable beside N₂. So an azide can seem stable though the real one would release energy by giving off N₂.", "The gap in r²SCAN+rVV10 is typically 20 to 30% too narrow, by our tests."], "caution": "Some of these results are doubtful; see the notes after them.", "values": {"host_band_gap_eV": 2.84, "stable_charges": [1, 0], "further_charges_may_be_stable": true, "transition_levels": [{"charges": "+1/0", "above_valence_band_eV": 1.91, "below_conduction_band_eV": 0.93, "kind": "electron localised at the defect"}], "formation_energy_with_fermi_level_at_valence_band_top_eV": {"+1": -2.56, "0": -0.65}, "formation_energy_with_fermi_level_in_mid_gap_eV": -1.14, "growth_for_these_energies": {"chemical_potentials_from_elements_at_0_K_eV": {"N": 0.0}, "in_equilibrium_with": ["the phases into which the crystal would decompose, in its place", "elemental C", "solid C₃H₆N₆"]}, "unpaired_electrons": {"+1": 0, "0": 1}, "capture_of_a_carrier": {"charge_before": 0, "captures": "hole", "zero_phonon_line_eV": 1.91, "relaxation_energy_eV": 0.65, "mean_phonon_energy_meV": 122, "huang_rhys_factor": null, "classical_barrier_to_nonradiative_capture_eV": 0.61, "emission_peak_if_radiative_eV": 1.26, "emission_width_at_300_K_eV": 0.67}}, "structure": {"cell": {"a": 12.65, "b": 3.493, "c": 19.871}, "sites": [["Ag", "4a", 0.1447, 0.1579, 0], ["Ag", "4a", 0.15, 0.7929, 0.3896], ["C", "4a", 0.1386, 0.6438, 0.6753], ["C", "4a", 0.1427, 0.3927, 0.7907], ["C", "4a", 0.1543, 0.9729, 0.1542], ["C", "4a", 0.1883, 0.7113, 0.6145], ["C", "4a", 0.1969, 0.9052, 0.2173], ["C", "4a", 0.1964, 0.4846, 0.7281], ["N", "4a", 0.0079, 0.6694, 0.0359], ["N", "4a", 0.0194, 0.2742, 0.8595], ["N", "4a", 0.0374, 0.3787, 0.7966], ["N", "4a", 0.0693, 0.305, 0.5036], ["N", "4a", 0.1101, 0.2265, 0.8917], ["N", "4a", 0.1491, 0.2803, 0.4725], ["N", "4a", 0.1889, 0.2986, 0.8491], ["N", "4a", 0.2103, 0.1219, 0.1032], ["H", "4a", 0.0558, 0.7122, 0.6817], ["H", "4a", 0.0734, 0.8957, 0.1426], ["H", "4a", 0.1461, 0.8384, 0.573], ["H", "4a", 0.1472, 0.7795, 0.2559]], "relaxed_in": "r²SCAN+rVV10", "starting_structure": "a measured one from the Crystallography Open Database"}, "ground_state": {"method": "r²SCAN+rVV10", "program": "our DFT code", "energy_above_hull_meV_per_atom": 359, "magnetic_order": "none"}, "notes_on_the_results": {"notes": ["Its formation energy is below zero at every Fermi level, so either the crystal takes up this defect in bulk, or a competing phase that would limit it isn't listed.", "Charges from +3 to −1 were calculated, in a supercell of 240 atoms whose images lie 10.5 Å apart. There, at one mean-value k-point, away from Γ, VASP relaxed nine defect structures with PBEsol, and then, with r²SCAN+rVV10, the best at each charge that the defect held. A relaxation stops, often at its first step in the second functional, once it is predicted to gain under 4 meV more in the first or 8 meV in the second, and that gain is counted. One that runs out of steps may have up to 50 meV left. The size correction (after Kumagai and Oba) uses a static permittivity taken as 4.9 to 6.0 by axis. In our DFT code's perturbation theory with r²SCAN a polar vibration is too near zero in frequency to fix the permittivity, and that vibration is taken as real and very soft. Of three sites it is on the one that is lowest at a charge of +1, by 3.70 and 4.62 eV in PBEsol. Its other charges were started only there, and on another site its levels may differ. Of the eight sites that N has, only three were calculated.", "Aligned by the mean electrostatic potential, HSE06's valence-band top lies 0.52 eV below r²SCAN+rVV10's, and its conduction-band bottom 0.43 eV above r²SCAN+rVV10's, whose gap is 1.89 eV with the supercell's settings. Unless it is said below, a deep level stays put while those edges move, so its depth changes by that edge's shift.", "At the level (+1/0) the electron is localised on a bonded pair of N that were 1.12 Å apart. Its energy is taken from the orbital that it fills, in the distorted cell with that orbital empty, since r²SCAN would spread it out, and moves with the conduction-band bottom from r²SCAN to HSE06. It isn't known whether the defect can turn negative, since no starting structure put a second electron into the first one's distortion.", "At a charge of +1, its nearest N (at first 1.19 Å away) moves about 0.45 Å inwards. At a charge of 0 the defect has the localised electron. It is shared by two N that were already bonded, and hold 36% and 29% of its orbital. Their bond lengthens from 1.12 to 1.17 Å. Farther out, two Ag at 3.53 to 3.57 Å move most, by 0.60 Å.", "By these energies the crystal can't form from H₂ and N₂ at 1000 K and 1 bar (−0.71 eV for H and −1.03 eV for N), so, of the growths that its competing phases allow, the one that needs the least of those gases is taken, whether or not it is the best. These energies put the crystal 350 meV per atom above its competing phases of other formulas, so it is taken as level with them, which narrows the chemical potentials' range or fixes them.", "At a charge of 0 the defect can capture a hole from the valence-band top, which frees 1.91 eV. The atoms then move, by 10.0 amu^½ Å in mass-weighted distance, and give 0.65 eV to phonons, so the emission peaks at 1.26 eV. Of that relaxation, 0.15 eV is the correction for the cell's size, mostly for the ions' polarisation beyond it. The motion and its forces are only those within the cell. By the forces that set off that motion, the phonons' mean energy is 122 meV, and so the Huang–Rhys factor is 5.3. That makes the band 0.66 eV wide at half its height in the cold, and 0.67 eV at 300 K. The two states' parabolas cross 0.61 eV up, which is the classical barrier to capture without light. Any error in HSE06's gap passes into these energies. Stiff modes rule the phonons' mean energy, and far softer ones the atoms' motion, so that Huang–Rhys factor can't be trusted. The hole is taken from its band's edge, though by this method it first traps itself in this crystal, by 0.60 eV, which would lower the zero-phonon line by as much. In our tests in GaN, this method's emission peaks were 0.15 to 0.9 eV too low.", "By this method an electron also traps itself in the perfect crystal, by perhaps 0.22 eV, so no more than the rest of its depth binds it to the defect.", "With the Fermi level less than 2.56 eV above the valence-band top its energy is below zero, so it would form until it had pushed the Fermi level back. No growth is in equilibrium with so unstable a crystal. Its own atoms' chemical potentials are on average 0.35 eV higher than those that are used, and one element's may be many times that, which would shift the formation energies, but not the levels.", "HSE06 often makes so wide a gap too narrow, by a few tenths of an eV or, in the widest, by over 2 eV, so levels may lie further from one edge or both than is given, and one just inside the true gap may be missed. The edges' error also passes into the formation energies of charged states, and of those with a shallow or localised carrier.", "The remaining notes are on the crystal's structure and ground state.", "Its volume ends 5% smaller than in the measured structure from which it began."]}, "run_times": {"this_property": ["Our DFT code, r²SCAN single point, 2 runs (80 atoms): 19 s (12 k-points) and 85 s (54 k-points) on 16 vCPUs (Intel Xeon).", "Our DFT code, r²SCAN single point with band energies, 3 runs (80 atoms): from 30 s (12 k-points, bands at 8 k-points) to 48 s (24 k-points, bands at 4 k-points) on 16 vCPUs (Intel Xeon), summing to 2.0 min.", "Our DFT code, HSE06 single point with band energies (80 atoms, 10 k-points, bands at 2 k-points): 6.5 min on 32 vCPUs (Intel Xeon).", "Our DFT code, r²SCAN DFPT Γ-point phonons, permittivity and Born charges with their ground state (80 atoms, 20 k-points, further k-points of its own for the field's response): 26 min on 16 vCPUs (Intel Xeon).", "pydefect, finite-size charge corrections, 18 runs: 3 to 41 s each on 4 vCPUs, summing to 4.1 min.", "Its runs, timed or not, include those on the perfect crystal, and any on an element, but not those behind its hull of competing phases."]}}